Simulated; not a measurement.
{"formula": "RbKHg2Br6", "space_group": "R3", "property": "spin–orbit splittings at the band edges", "method": {"name": "r²SCAN with spin–orbit coupling", "program": "dft", "known_error": "In our tests on 11 semiconductors with no atom heavier than tellurium, r²SCAN's split-off energies were typically 5% under the measured ones (in Carrier and Wei, arXiv:cond-mat/0403409), while its gaps are usually too narrow, and its spin splittings have had only one test against measurement (Sakano et al., arXiv:1205.3005)."}, "notes": ["The bands, and so the gap, were made self-consistent with spin–orbit coupling, with no atom moved.", "Coordinates of k are in the reciprocal axes of the conventional cell."], "caution": "Some of these results are doubtful; see the notes after them.", "values": {"r²SCAN_gap_without_the_coupling_eV": 0.36, "r²SCAN_gap_with_the_coupling_eV": 0.33, "valence_top_at": "near k = (0, 0, 0.06)", "conduction_bottom_at": "Γ", "valence_spin_splitting_meV": 14, "valence_spin_splitting_coefficient_α_eV_Å": 0.32, "conduction_spin_splitting_meV": 0, "conduction_spin_splitting_coefficient_α_eV_Å": 0.08}, "structure": {"cell": {"a": 7.833, "c": 18.321}, "sites": [["Rb", "3a", 0, 0, 0], ["K", "3a", 0, 0, 0.4871], ["Hg", "3a", 0, 0, 0.2486], ["Hg", "3a", 0, 0, 0.7503], ["Br", "9b", 0.0038, 0.5835, 0.504], ["Br", "9b", 0.0056, 0.4333, 0.0047]], "relaxed_in": "r²SCAN+rVV10", "starting_structure": "a calculated one from the Alexandria database"}, "ground_state": {"method": "r²SCAN+rVV10", "program": "dft", "energy_above_hull_meV_per_atom": 47, "magnetic_order": "none"}, "notes_on_the_results": {"notes": ["r²SCAN's gap with the coupling, 0.33 eV, is well under HSE06's with spin–orbit coupling, 0.70, which can make the spin splittings many times too large.", "Without the coupling, neither edge is a threefold level that lies clear of the other bands, so no split-off energy is given.", "Spins at the valence edge: the band's two branches lie 14 meV apart. The edge lies 0.021 Å⁻¹ from Γ, where time reversal makes them meet, and 3.8 meV higher than the band there. Near Γ they part by 2αk, with a linear coefficient α of 0.32 eV Å along [0 0 1] and next to nothing across it. The spins keep mostly to one axis, along [0 0 1]. Their component along it makes up 100% of their squared length, with each direction of k weighted by its splitting squared. But the spin–orbit field that splits the branches keeps less to one axis than the spins do, since they follow it more fully along some axes than along others. The field's share, which is the largest α² over the sum of α² along α's three principal axes, is 95%, and counts as the overall share. Rashba's pattern makes up 0% of the spins' squared length, with the same weights.", "Spins at the conduction edge: the band's two branches lie within 1 meV of each other. Near Γ they part by 2αk, with a linear coefficient α of 0.08 eV Å across [0 0 1] and under 0.05 along it. The spins mix Rashba's pattern with a radial one. Their component along any one axis makes up at most 44% of their squared length, with each direction of k weighted by its splitting squared. Rashba's pattern makes up 45% of the spins' squared length, with the same weights.", "The remaining notes are on the crystal's structure and ground state.", "The crystal's relaxation moved far from the starting structure.", "In r²SCAN+rVV10, a gap as narrow as this crystal's is often half the real one, or less."]}, "run_times": {"this_property": ["r²SCAN single point, 2 runs (10 atoms): 10 s (3×3×3 k-mesh) and 26 s (5×5×5 k-mesh) on 4 vCPUs (Intel Xeon).", "r²SCAN single point with band energies (10 atoms, 4×4×4 k-mesh, bands at 80 k-points): 16 s on 16 vCPUs (Intel Xeon).", "r²SCAN single point with band energies, 2 runs (10 atoms, 4×4×4 k-mesh): 17 s (bands at 3 k-points) and 27 s (bands at 18 k-points) on 4 vCPUs (Intel Xeon).", "r²SCAN+SOC single point with band energies (10 atoms, 4×4×4 k-mesh, with a search for the band edges over many further k-points): 60 s on 16 vCPUs (Intel Xeon).", "Together these used 26 vCPU-minutes."]}}